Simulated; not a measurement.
{"formula": "AgSbH2Cl8", "space_group": "C2/m", "property": "orbital make-up of the electronic states", "method": {"name": "r²SCAN+rVV10, with Löwdin's projections of the states", "program": "our DFT code", "known_error": "In our tests on 61 crystals, our DFT code and VASP agreed within 0.05 eV on a centre and 1 point on a share nine times in ten, but another choice of orbitals often changes a share by 10 to 60% of itself, and typically moves a centre by 0.1 eV, or by 0.3 for an early metal's d and 0.7 for a metal's p."}, "notes": ["Our DFT code projects the states on free atoms' orbitals, made orthogonal by Löwdin's method, and our own script averages over energy, so counts and shares are approximate.", "A shell's centre is the mean energy of the middle 80% of its filled states, over all its element's atoms, and its marks are the means around their 10% and 90% points. Its count includes its share of the bonds, so a formally empty shell has one too.", "Energies are from the valence-band top, and states are counted down to −12 eV, or −17 for Sb 5s, Sb 5p and Cl 3p. A shell may have gaps between its marks, so its centre is a mean and needn't be a level. Weight in a distant band can pull a mark far out, and the centre too.", "The shares of the highest filled and the lowest empty state are means over any states that are degenerate with them. Those within 0.3 eV can differ, since a flatter band nearby can outweigh that state.", "The rest of the states lies in shells that aren't named, such as most elements' outer s, or in no orbital, as between the atoms. Most metals' empty p shells aren't projected on, so their neighbours' counts and shares take in part of that weight.", "These states are calculated without spin–orbit coupling, which would split Sb 5p.", "The remaining notes are on the crystal's structure and ground state.", "r²SCAN+rVV10 puts Cu's and Ag's filled d levels too high, so such a compound's gap is typically 1 to 2 eV too narrow, and can close."], "values": {"filled_shells": {"Ag 4d": {"electrons_per_atom": 9.9, "centre_eV": -1.72, "lower_mark_eV": -3.3, "upper_mark_eV": -0.4}, "Sb 5s": {"electrons_per_atom": 1.3, "centre_eV": -11.26, "lower_mark_eV": -16.6, "upper_mark_eV": -9.1}, "Sb 5p": {"electrons_per_atom": 2.2, "centre_eV": null, "lower_mark_eV": null, "upper_mark_eV": -4.9}, "H 1s": {"electrons_per_atom": 0.4, "centre_eV": -6.02, "lower_mark_eV": -6.1, "upper_mark_eV": -5.6}, "Cl 3p": {"electrons_per_atom": 5.4, "centre_eV": -2.82, "lower_mark_eV": -5.5, "upper_mark_eV": -1.3}}, "shares_within_0.3_eV_of_the_valence_band_top_percent": {"Ag 4d": 51, "Cl 3p": 48, "the rest": 1}, "shares_within_0.3_eV_of_the_conduction_band_bottom_percent": {"Cl 3p": 62, "Sb 5s": 33, "Ag 4d": 1, "the rest": 4}, "shares_of_the_highest_filled_state_percent": {"Cl 3p": 51, "Ag 4d": 48, "the rest": 1}, "shares_of_the_lowest_empty_state_percent": {"Cl 3p": 58, "Sb 5s": 32, "Ag 4d": 2, "the rest": 8}}, "structure": {"cell": {"a": 9.925, "b": 7.464, "c": 7.568, "beta": 91.3}, "sites": [["Ag", "2a", 0, 0, 0], ["Sb", "2c", 0, 0, 0.5], ["H", "4i", 0.2792, 0, 0.8172], ["Cl", "4i", 0.2395, 0, 0.5062], ["Cl", "4i", 0.285, 0, 0.9888], ["Cl", "8j", 0.0011, 0.2291, 0.7239]], "relaxed_in": "r²SCAN+rVV10", "starting_structure": "a calculated one from the Alexandria database"}, "ground_state": {"method": "r²SCAN+rVV10", "program": "our DFT code", "energy_above_hull_meV_per_atom": 7, "magnetic_order": "none"}, "notes_on_the_results": {"notes": ["Part of Sb 5p lies far down, among the s bands, which pull its lower mark down to −15.4 eV, and can pull its centre too, which comes out at −8.24 eV, so neither is given as a value.", "The remaining notes are on the crystal's structure and ground state.", "The crystal's relaxation began in space group P-1 with 12 atoms in the primitive cell, and ended within 0.03 Å of the higher symmetry of space group C2/m."]}, "run_times": {"this_property": ["Our DFT code, r²SCAN+rVV10 single point with density of states (12 atoms, 100 k-points, 800-point k-mesh for the density of states): 71 s on 16 vCPUs (Intel Xeon)."]}}